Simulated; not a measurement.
{"formula": "Li2PdO2", "space_group": "Immm", "property": "point defect", "of": {"defect": "Cl on O's site"}, "method": {"name": "r²SCAN supercell at one k-point, searched from several starting structures in PBEsol, corrected for its size, and set against HSE06's band edges", "program": "VASP 6.6.1, with our DFT code for the band edges and the permittivity, and pydefect 0.10.1 for the correction"}, "notes": ["Charges from +1 to −1 were calculated, in a supercell of 80 atoms whose images lie 9.6 Å apart. There, at one mean-value k-point, away from Γ, VASP relaxed ten defect structures with PBEsol, and then, with r²SCAN, the best at each charge that the defect held. A relaxation stops, often at its first step in the second functional, once it is predicted to gain under 4 meV more in the first or 8 meV in the second, and that gain is counted. One that runs out of steps may have up to 50 meV left. The size correction (after Kumagai and Oba) uses a static permittivity of 5.7 to 14.4 by axis.", "This method has missed carriers that trap themselves on low-spin Co in its oxides, so it may miss one on Pd here, and a level near a band edge may in truth be deeper.", "Cl₂ and O₂ are taken as no richer than at 1000 K and 1 bar, and all else is at 0 K.", "Only the nearest neighbours are listed, so longer bonds may be left out. In such a compound of Pd, HSE06's gap may be too wide as well as too narrow, and the levels' depths err with it. The edges' error also passes into the formation energies of charged states, and of those with a shallow or localised carrier.", "The remaining notes are on the crystal's structure and ground state.", "In our tests on compounds of Rh, Ir, Pd, Pt or Au with oxygen or a halogen, the gap in r²SCAN was typically 30 to 50% narrower than HSE06's, which may itself be too wide."], "caution": "Some of these results are doubtful; see the notes after them.", "values": {"host_band_gap_eV": 3.2, "stable_charges": [1, 0], "further_charges_may_be_stable": true, "transition_levels": [{"charges": "+1/0", "above_valence_band_eV": 2.09, "below_conduction_band_eV": 1.1}], "formation_energy_with_fermi_level_at_valence_band_top_eV": {"+1": 1.21, "0": 3.3}, "formation_energy_with_fermi_level_in_mid_gap_eV": 2.81, "growth_for_these_energies": {"favours_the_defect": "most", "chemical_potentials_from_elements_at_0_K_eV": {"Cl": -1.66, "O": -1.26}, "in_equilibrium_with": ["elemental Pd", "solid LiCl from the Materials Project"]}, "unpaired_electrons": {"+1": 0, "0": 1}, "capture_of_a_carrier": {"charge_before": 0, "captures": "hole", "zero_phonon_line_eV": 2.09, "relaxation_energy_eV": 0.53, "mean_phonon_energy_meV": 65, "huang_rhys_factor": 8.1, "classical_barrier_to_nonradiative_capture_eV": 1.15, "emission_peak_if_radiative_eV": 1.56, "emission_width_at_300_K_eV": 0.48}}, "structure": {"cell": {"a": 2.991, "b": 3.743, "c": 9.203}, "sites": [["Li", "4i", 0, 0, 0.2992], ["Pd", "2a", 0, 0, 0], ["O", "4j", 0.5, 0, 0.1509]], "relaxed_in": "r²SCAN", "starting_structure": "a measured one from the Crystallography Open Database"}, "ground_state": {"method": "r²SCAN", "program": "our DFT code", "energy_above_hull_meV_per_atom": 0, "magnetic_order": "none"}, "notes_on_the_results": {"notes": ["Aligned by the mean electrostatic potential, HSE06's valence-band top lies 0.96 eV below r²SCAN's, and its conduction-band bottom 0.66 eV above r²SCAN's, whose gap is 1.57 eV with the supercell's settings. Unless it is said below, a deep level stays put while those edges move, so its depth changes by that edge's shift.", "It isn't clear whether one of its orbitals shifts with a band edge from r²SCAN to HSE06, which leaves its acceptor level (between 2.76 and 3.20 eV above the valence-band top) unsettled.", "At a charge of +1, it has 4 Li at 2.20 to 2.39 Å and 2 Pd at 2.27 Å, where O had 4 Li at 1.93 to 2.02 Å and 2 Pd at 2.04 Å. At a charge of 0, with one unpaired electron and 60% of the atoms' spin on two Pd, it has 4 Li at 2.17 to 2.32 Å and 2 Pd at 2.29 Å, where O had 4 Li at 1.93 to 2.02 Å and 2 Pd at 2.04 Å. At a charge of −1, it has 4 Li at 2.17 to 2.32 Å and 2 Pd at 2.29 Å, where O had 4 Li at 1.93 to 2.02 Å and 2 Pd at 2.04 Å.", "At a charge of 0 the defect can capture a hole from the valence-band top, which frees 2.09 eV. The atoms then move, by 1.4 amu^½ Å in mass-weighted distance, and give 0.53 eV to phonons, so the emission peaks at 1.56 eV. Of that relaxation, 0.19 eV is the correction for the cell's size, mostly for the ions' polarisation beyond it. The motion and its forces are only those within the cell. By the forces that set off that motion, the phonons' mean energy is 65 meV, and so the Huang–Rhys factor is 8.1. That makes the band 0.44 eV wide at half its height in the cold, and 0.48 eV at 300 K. The two states' parabolas cross 1.1 eV up, which is the classical barrier to capture without light. Any error in HSE06's gap passes into these energies. Stiff modes rule the phonons' mean energy, so the Huang–Rhys factor is a lower bound. The hole is taken from its band's edge, though by this method it first traps itself in this crystal, by perhaps 0.23 eV, which would lower the zero-phonon line by as much. In our tests in GaN, this method's emission peaks were 0.15 to 0.9 eV too low.", "At a charge of −1, but for the move of the conduction-band bottom to HSE06's, electrons are bound hardly more deeply than in the perfect crystal, if at all, and may lie on the host. So that charge isn't counted. Whether a charge more negative than 0 is stable isn't known, since that turns on an energy that this method can't give.", "These numbers aren't settled, and are only for information. With the Fermi level at the valence-band top, the formation energy came out at 6.06 eV at a charge of −1. Counted from the valence-band top, the runs put the level (0/−1) at 2.76 eV."], "on_the_method": {"known_error": "Twenty donors' levels were 0.15 eV from measured ones on average, but the seven deeper than 0.1 eV were 0.4 off and the worst 1.4; formation energies were 0.5 eV off for Schottky and Frenkel pairs, nearly all in halides, and a like calculation of neutral oxygen vacancies was 0.8 eV off."}}, "run_times": {"this_property": ["Our DFT code, r²SCAN single point (5 atoms, 200 k-points): 5 s on 4 vCPUs (AMD EPYC).", "Our DFT code, HSE06 single point with band energies (5 atoms, 243 k-points, bands at 6 k-points): 20 s on 16 vCPUs (AMD EPYC).", "Our DFT code, r²SCAN single point with band energies (5 atoms, 384 k-points, bands at 4 k-points): 7 s on 4 vCPUs (AMD EPYC).", "Our DFT code, r²SCAN DFPT Γ-point phonons, permittivity and Born charges with their ground state (5 atoms, 320 k-points, further k-points of its own for the field's response): 16 s on 16 vCPUs (AMD EPYC).", "pydefect, finite-size charge corrections, 12 runs: 2 to 3 s each on 4 vCPUs (AMD EPYC), summing to 35 s.", "Its runs, timed or not, include those on the perfect crystal, and any on an element, but not those behind its hull of competing phases."]}}